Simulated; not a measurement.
{"material": "amorphous Ba₃₈B₃₁Si₃₁ oxide", "nominal_atomic_percent": {"B": 12.58, "Ba": 15.42, "O": 59.43, "Si": 12.58}, "how_its_cells_were_made": "The learned potential PET-MAD-S 1.6 cooled 6 melts of about 97 atoms (starting temperature 4000 to 4500 K) at 110 to 120 K/ps, with its pressure corrected to DFT's, to 45% of their starting temperature, and then to 300 K in a few ps. VASP, in r²SCAN+rVV10 without spin, then relaxed each glass's atoms and volume at 0 K. Springs kept the hot anions from pairing. So fast a quench leaves more disorder than a real glass has, and the composition may really crystallise or unmix.", "caution": "Some of these results are doubtful; see the notes after them.", "cell": "Number 4 of 6. One cell's values scatter about the glass's.", "atoms_in_the_cell": {"B": 12, "Ba": 15, "O": 57, "Si": 12}, "structure": {"method": "A learned potential's quench, last relaxed in r²SCAN+rVV10 by our DFT code.", "cubic_cell_side_angstrom": 11.384, "positions_angstrom": {"B": [[3.72, 11.35, 2.09], [3.49, 8.31, 8.46], [11.06, 3.62, 4.82], [5.09, 4.98, 4.82], [0.57, 10.62, 6.29], [4.5, 10.55, 4.89], [6.65, 8.26, 2.18], [2.05, 10.83, 1.28], [9.09, 4.03, 3.61], [0.22, 5.55, 9.22], [1.17, 1.46, 10.4], [10.94, 10.34, 3.96]], "Ba": [[2.17, 6.09, 6.32], [3.35, 2.36, 4.07], [8.21, 4.67, 10.57], [0.84, 2.52, 7.39], [7.42, 0.58, 2.68], [9.71, 9.66, 0.78], [7.64, 2.88, 6.0], [11.22, 1.63, 2.61], [3.19, 8.02, 2.79], [1.1, 9.96, 9.43], [6.11, 8.91, 10.63], [0.44, 5.24, 1.49], [5.6, 5.01, 1.91], [6.12, 7.79, 6.02], [4.25, 0.39, 8.03]], "O": [[4.27, 5.0, 8.39], [4.2, 1.86, 0.18], [9.97, 10.85, 3.24], [0.97, 3.22, 4.71], [8.74, 9.86, 6.37], [7.88, 0.62, 7.9], [5.45, 3.84, 4.18], [7.24, 9.36, 1.69], [11.33, 9.46, 6.84], [6.23, 10.07, 7.18], [7.33, 7.54, 3.27], [2.4, 7.56, 9.12], [10.48, 8.5, 10.0], [4.79, 0.42, 2.65], [8.72, 1.98, 9.92], [10.0, 7.16, 2.73], [0.13, 11.04, 5.03], [10.27, 3.41, 0.19], [8.53, 2.85, 3.48], [3.23, 3.59, 6.47], [4.05, 0.21, 5.43], [2.91, 3.78, 1.6], [3.82, 6.04, 10.72], [4.43, 6.04, 4.28], [5.54, 2.75, 7.58], [10.27, 5.92, 9.43], [6.2, 1.3, 9.96], [2.89, 3.65, 10.26], [0.22, 9.15, 3.58], [1.07, 5.76, 10.34], [0.93, 10.58, 0.69], [10.25, 3.44, 5.87], [0.67, 5.03, 8.1], [5.52, 7.69, 1.68], [7.94, 10.72, 10.28], [8.03, 7.23, 9.85], [6.72, 2.61, 0.91], [3.89, 9.39, 9.16], [8.17, 5.9, 1.35], [11.21, 1.37, 10.06], [1.43, 11.29, 7.02], [2.1, 1.05, 9.55], [3.4, 10.34, 1.13], [2.02, 7.47, 0.58], [10.51, 4.15, 3.58], [9.63, 0.88, 0.8], [3.83, 7.89, 7.24], [9.47, 7.7, 7.68], [2.33, 0.36, 2.37], [7.29, 0.44, 5.36], [4.81, 9.42, 4.41], [5.46, 3.92, 10.52], [1.47, 2.03, 0.27], [8.4, 5.23, 3.87], [10.07, 7.82, 5.22], [5.46, 5.07, 6.2], [0.93, 6.7, 3.97]], "Si": [[9.88, 8.75, 6.55], [9.53, 7.43, 9.3], [2.32, 6.8, 10.57], [2.89, 2.84, 0.31], [11.04, 7.65, 3.92], [4.63, 3.96, 7.16], [9.95, 1.93, 11.03], [8.48, 6.48, 2.79], [4.11, 4.65, 9.93], [5.7, 2.34, 11.13], [7.48, 10.93, 6.67], [7.72, 0.71, 9.54]]}}, "density": {"method": "The volume that VASP's r²SCAN+rVV10 gave after the learned potential's quench.", "known_error": "It was 4% from the measured density (root mean square) in 45 oxide glasses and dense films.", "g_per_cm3": 3.87}, "thermal_conductivity": {"method": "Calculated by the harmonic theory of Allen and Feldman, in r²SCAN+rVV10 without spin, by our plane-wave PAW DFT code. That relaxed the cell's atoms again at its volume, to 0.003 eV/Å, and found its force constants by perturbation theory, at 500 eV and Γ. They were interpolated to 4×4×4 wavevectors, with the long-ranged forces of the Born charges. A mode's diffusivity sums its couplings to the others by the heat flux, and we gave that sum's delta function a Gaussian's standard deviation of 1.3 meV, which is four spacings of the lower half of the modes. The modes have Bose–Einstein statistics, and the structure is frozen at every temperature. Anharmonicity, the long free paths of sound waves, any electrons' heat and a film's interfaces are left out.", "known_error": "It usually reads low, and it failed its check on films. For about 55 bulk oxide glasses at room temperature, it gave a median 0.8 of the measured value, and 0.65 to 1.1 for eight in ten. About a quarter of those were measured as diffusivities, which we multiplied by our own heat capacities. For 19 oxide and nitride films the median was 0.8 too, but that range was 0.5 to 1.6, and it predicted the changes between one laboratory's films no better than assuming none. In–Zn and In–Ga–Zn oxides read 0.45 to 0.75, and no oxide of Hf or Zr could be checked. Other temperatures are nearly unchecked, and the cold values can be much lower still, as Si₃N₄'s was at 100 K.", "at_300_k_w_per_m_k": 0.408, "along_x_y_and_z_at_300_k_w_per_m_k": [0.431, 0.387, 0.407], "by_temperature_w_per_m_k": {"100 K": 0.284, "150 K": 0.336, "200 K": 0.369, "250 K": 0.391, "300 K": 0.408, "400 K": 0.433, "500 K": 0.449, "600 K": 0.46}}, "dielectric_response": {"method": "Perturbation theory in r²SCAN+rVV10 by our DFT code, on a shifted 2×2×2 mesh, with the ions' part from the harmonic modes at Γ. One soft mode can dominate that part in a cell.", "known_error": "These weren't themselves checked against measurements. In 356 oxide cells both constants were a median 2% above those of a method in VASP, whose static constant erred by about 25% against measured oxides. That one was 1.6 to 1.8 times too high for five of nine films with much La or Zr, and only 0.4 to 0.6 of the four highest measured constants, those of Nb₂O₅, SrTa₂O₆, LaLuO₃ and a bismuth borate.", "electronic_dielectric_constant": 2.7, "static_dielectric_constant": 8.59, "mean_born_charges_e": {"B": 1.99, "Ba": 2.64, "O": -1.77, "Si": 3.1}}, "notes_on_the_results": {"caution": ["In this cell, as last relaxed in r²SCAN+rVV10 by our DFT code, boron has only two neighbours within 2 Å at 1 of 12 sites. The learned potential's fast quench often leaves such atoms, which a real glass needn't have. In r²SCAN+rVV10, cells with them typically have a harmonic mode at 1,800 to 2,100 cm⁻¹, which cells without them lack."]}, "run_times": ["r²SCAN+rVV10 relaxation, perturbation theory with a field and Allen–Feldman sums in our DFT code (96 atoms): 498 s on 16 vCPUs (AMD EPYC)."]}